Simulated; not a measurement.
{"formula": "Be2GeSiAs4", "space_group": "I-4", "property": "point defect", "of": {"defect": "Sb on Ge's site"}, "method": {"name": "HSE06 supercell at one k-point, with the atoms held where r²SCAN left them after a search in PBEsol, and corrected for its size", "program": "VASP 6.6.1, with our DFT code for the band gap and the permittivities, our DFT code for the step to the valence-band top, and pydefect 0.10.1 for the correction", "known_error": "Twenty donors' levels were 0.13 eV from measured ones on average, but the eight deeper than 0.1 eV were 0.3 off and the worst 1.2. Any check of this hybrid's levels against measurement, here or in the notes, used r²SCAN's step from the supercell's highest filled level to the valence-band top. None was repeated with the hybrid's own step, which is used here. That step is calculated in our DFT code, and is taken to be the same in VASP."}, "notes": ["Charges from +1 to −1 were calculated, in a supercell of 48 atoms whose images lie 10.0 Å apart. There, at one mean-value k-point, away from Γ, VASP relaxed ten defect structures with PBEsol, and then, with r²SCAN, the best at each charge that the defect held. A relaxation stops, often at its first step in the second functional, once it is predicted to gain under 4 meV more in the first or 8 meV in the second, and that gain is counted. One that runs out of steps may have up to 50 meV left. The size correction (after Kumagai and Oba) uses a static permittivity of 11.3 to 11.6 by axis.", "Only the nearest neighbours are listed, so longer bonds may be left out."], "caution": "Some of these results are doubtful; see the notes after them.", "values": {"host_band_gap_eV": 1.26, "stable_charges": [1, 0], "further_charges_may_be_stable": true, "transition_levels": [{"charges": "+1/0", "above_valence_band_eV": null, "below_conduction_band_eV": null}]}, "structure": {"cell": {"a": 5.367, "c": 10.745}, "sites": [["Be", "2a", 0, 0, 0], ["Be", "2c", 0, 0.5, 0.25], ["Ge", "2b", 0, 0, 0.5], ["Si", "2d", 0, 0.5, 0.75], ["As", "8g", 0.2274, 0.2441, 0.1273]], "relaxed_in": "r²SCAN", "starting_structure": "a calculated one from the Open Quantum Materials Database"}, "ground_state": {"method": "r²SCAN", "program": "our DFT code", "energy_above_hull_meV_per_atom": 0, "magnetic_order": "none"}, "notes_on_the_results": {"notes": ["VASP then ran HSE06 on three of the defect's structures and on the perfect cell, with the atoms held. Those are the states that were stable in r²SCAN or might become so, and the hybrid hasn't tested any other charge. The valence-band top is the perfect cell's highest level, moved by HSE06's own step from its k-point to the true top, and the gap of 1.3 eV is HSE06's by our DFT code. The step from the perfect cell's highest filled level to the valence-band top is 0.63 eV, by two HSE06 runs in our DFT code on r²SCAN's structures: the perfect supercell at its one k-point, and the crystal's own cell on a k-mesh. Having only one k-point shifts that level, usually downwards through the exact exchange, and counting the step from it cancels that error.", "A carrier is widely spread in the hybrid. In so small a cell its exchange with itself and the size correction then make its level too deep, so that isn't settled.", "As the Fermi level rises through the gap, the defect's charge goes from +1 to 0. (+1/0) isn't settled, and came out 1.12 eV above the valence-band top and 0.13 eV below the conduction-band bottom. No negative state was found to be stable in the gap (though the crossing (0/−1) lies only 0.11 eV inside the conduction band).", "Counting from the valence-band top, the study from r²SCAN's energies, in the same gap, has (+1/0) at 1.20 eV.", "At a charge of +1, it has 4 As at 2.58 Å, where Ge had 4 As at 2.43 Å. At a charge of 0, with one unpaired electron and 58% of the atoms' spin on one Sb and four As, it has 4 As at 2.62 Å, where Ge had 4 As at 2.43 Å.", "At a charge of 0 a carrier has a wide orbital, which in so small a cell gains up to 0.14 eV too much by exchange with itself, so it may be bound that much less.", "At a charge of −1 the extra electrons spread widely from each of the search's usual starting structures that settled in PBEsol, whose conduction band lies too low. So three distorted starting structures were relaxed again at a k-point where that band lies 0.39 eV higher. None gave a settled structure with those electrons localised in the gap. A DX centre isn't ruled out.", "The remaining notes are on the crystal's structure and ground state.", "At its size, the gap in r²SCAN is typically 20 to 40% too narrow, by our tests, and can be under half the real one."]}, "run_times": {"this_property": ["Our DFT code, r²SCAN single point (8 atoms, 75 k-points): 5 s on 4 vCPUs (AMD EPYC).", "Our DFT code, HSE06 single point with band energies (8 atoms, 5×5×5 k-mesh, bands at 2 k-points): 59 s on 16 vCPUs (AMD EPYC).", "Our DFT code, r²SCAN single point with band energies (8 atoms, 128 k-points, bands at 4 k-points): 10 s on 4 vCPUs (AMD EPYC).", "Our DFT code, r²SCAN DFPT Γ-point phonons, permittivity and Born charges with their ground state (8 atoms, 128 k-points, 432-point k-mesh for the density and further k-points of its own for the field's response): 75 s on 16 vCPUs (AMD EPYC).", "pydefect, finite-size charge corrections, 13 runs: 2 to 3 s each on 4 vCPUs (AMD EPYC), summing to 28 s.", "Our DFT code, HSE06 single point of the perfect supercell for the step to the valence-band top (48 atoms, 1 k-point): 54 s on 16 vCPUs (Intel Xeon).", "Our DFT code, HSE06 single point with band edges for the step to the valence-band top (8 atoms, 125 k-points): 56 s on 16 vCPUs (Intel Xeon).", "Its runs, timed or not, include those on the perfect crystal, and the semilocal search for the defect's structures."]}}